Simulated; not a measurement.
{"formula": "YBi2TaO7", "space_group": "Imma", "property": "spin–orbit splittings at the band edges", "method": {"name": "r²SCAN with spin–orbit coupling", "program": "dft", "known_error": "In our tests on 11 semiconductors with no atom heavier than tellurium, r²SCAN's split-off energies were typically 5% under the measured ones (in Carrier and Wei, arXiv:cond-mat/0403409), while its gaps are usually too narrow, and its spin splittings have had only one test against measurement (Sakano et al., arXiv:1205.3005)."}, "notes": ["The bands, and so the gap, were made self-consistent with spin–orbit coupling, with no atom moved.", "The crystal has an inversion, which with time reversal keeps every level twofold, so no band's spins are split.", "Coordinates of k are in the reciprocal axes of the conventional cell.", "The remaining notes are on the crystal's structure and ground state.", "With spin–orbit coupling a gap in r²SCAN is usually too narrow, so it needn't be nearer the real one than the gap without."], "structure": {"cell": {"a": 7.599, "b": 7.675, "c": 10.812}, "sites": [["Y", "4c", 0.25, 0.25, 0.25], ["Bi", "4a", 0, 0, 0], ["Bi", "4d", 0.25, 0.25, 0.75], ["Ta", "4b", 0, 0, 0.5], ["O", "4e", 0, 0.25, 0.1406], ["O", "4e", 0, 0.25, 0.5191], ["O", "4e", 0, 0.25, 0.8691], ["O", "16j", 0.1918, 0.0119, 0.3734]], "relaxed_in": "r²SCAN", "starting_structure": "a calculated one from the Materials Project"}, "values": {"r²SCAN_gap_without_the_coupling_eV": 2.68, "r²SCAN_gap_with_the_coupling_eV": 2.09, "valence_top_at": "near k = (0, 0.33, 0)", "conduction_bottom_at": "zone-boundary point k = (0.5, 0, 0.5)", "valence_spin_splitting_meV": 0, "valence_spin_splitting_coefficient_α_eV_Å": 0, "conduction_spin_splitting_meV": 0, "conduction_spin_splitting_coefficient_α_eV_Å": 0}, "ground_state": {"method": "r²SCAN", "program": "dft", "energy_above_hull_meV_per_atom": 76, "magnetic_order": "none"}, "notes_on_the_results": {"notes": ["Without the coupling, neither edge is a threefold level that lies clear of the other bands, so no split-off energy is given.", "The remaining notes are on the crystal's structure and ground state.", "Without spin–orbit coupling, a wide gap in r²SCAN of an oxide of Bi is typically within about 10% of the measured edge of absorption."]}, "run_times": {"this_property": ["r²SCAN+SOC single point with band energies (22 atoms, 3×3×3 k-mesh, with a search for the band edges over many further k-points): 14 s on 16 vCPUs (AMD EPYC)."]}}